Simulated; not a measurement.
{"formula": "SrPd", "space_group": "Cmcm", "property": "electric field gradients and quadrupole couplings", "method": {"name": "r²SCAN", "program": "dft", "known_error": "In our tests on 74 crystals, 83 quadrupole couplings of various elements lay typically 10% from the measured ones, and within 25% four times in five, though small ones can be far off."}, "notes": ["The gradients are for atoms at rest. Vzz is the tensor's principal value of largest size. A coupling is the size of eQVzz/h, for the isotope's tabulated quadrupole moment Q (Stone, IAEA, INDC(NDS)-0833, 2021)."], "structure": {"cell": {"a": 4.244, "b": 11.335, "c": 4.514}, "sites": [["Sr", "4c", 0, 0.139, 0.25], ["Pd", "4c", 0, 0.429, 0.25]], "relaxed_in": "r²SCAN", "starting_structure": "a calculated one from the Materials Project"}, "values": {"sites": {"Sr": {"Vzz_1e21_V_per_m2": -2.24, "asymmetry": 0.26, "Vzz_axis": "along a", "isotope": "87Sr", "quadrupole_coupling_size_MHz": 16.6, "highest_NQR_line_MHz": 2.74}, "Pd": {"Vzz_1e21_V_per_m2": null}}}, "ground_state": {"method": "r²SCAN", "program": "dft", "energy_above_hull_meV_per_atom": 0, "magnetic_order": "none"}, "notes_on_the_results": {"notes": ["In 10²¹ V/m², Vzz comes out as +6.62 (asymmetry 0.48) at Pd. That isn't given as a value, since it's what is left of large parts that cancel, on which our codes have disagreed."]}, "run_times": {"this_property": ["r²SCAN single point with electric field gradients, 2 runs (4 atoms): 6 s (3,900 k-points) and 32 s (9,438 k-points) on 16 vCPUs (AMD EPYC)."]}}